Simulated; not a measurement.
{"formula": "ThCd3", "space_group": "P6_3/mmc", "property": "plasma frequency and Fermi velocity", "method": {"name": "r²SCAN", "program": "The DFT code and BoltzTraP2 26.3.1", "known_error": "In our tests on 28 metals, its plasma frequencies missed the measured ones by 13% in the median and were mostly too high, most of all in the magnets Fe and FeSn, at 1.7 and 2.6 times the measured."}, "notes": ["BoltzTraP2 interpolated the bands from 560 irreducible k-points. The sums over the Fermi surface are at 300 K, without spin–orbit coupling. The plasma frequency is Drude's, unscreened. All electrons are taken to have one mean free path λ, which isn't calculated. Correlations that make electrons heavier are left out."], "values": {"plasma_frequency_eV": 3.53, "rms_fermi_velocity_1e5_m_per_s": 5.16, "resistivity_times_mean_free_path_1e-16_ohm_m2": 21.6, "lowest_plasma_frequency_eV": 3.48, "highest_plasma_frequency_eV": 3.55, "resistivity_times_mean_free_path_along_best_axis_1e-16_ohm_m2": 21.5, "resistivity_times_mean_free_path_along_worst_axis_1e-16_ohm_m2": 21.7}, "structure": {"cell": {"a": 6.82, "c": 4.934}, "sites": [["Th", "2c", "1/3", "2/3", 0.25], ["Cd", "6h", 0.845, 0.69, 0.25]], "relaxed_in": "r²SCAN", "starting_structure": "a calculated one from the Materials Project"}, "ground_state": {"method": "r²SCAN", "program": "dft", "energy_above_hull_meV_per_atom": 3, "magnetic_order": "none"}, "notes_on_the_results": {"notes": ["The plasma frequency is 3.55 eV in the ab plane and 3.48 along c, with a root mean square of 3.53. On their own k-mesh, these sums have 0.44 states per eV and atom at the Fermi level.", "The resistivity times λ is 21.5 × 10⁻¹⁶ Ω m² in the ab plane and 21.7 along c, with a harmonic mean of 21.6."]}, "run_times": {"this_property": ["r²SCAN single point with band energies, 2 runs (8 atoms, 288 k-points): 17 s (bands at 48 k-points) and 21 s (bands at 98 k-points) on 4 vCPUs (AMD EPYC).", "r²SCAN single point with band energies, 5 runs (8 atoms, 288 k-points): from 15 s (bands at 240 k-points) to 20 s (bands at 320 k-points) on 16 vCPUs (AMD EPYC), summing to 84 s.", "BoltzTraP2, band interpolation and Boltzmann transport, 4 runs (8 atoms): from 3 s (4 bands, 48 irreducible k-points) to 6 s (5 bands, 560 irreducible k-points) on 4 vCPUs (Intel Xeon), summing to 16 s.", "Together these used 26 vCPU-minutes."]}}